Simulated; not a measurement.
{"formula": "InRu2O6", "space_group": "P-3m1", "property": "a calculation that gave no result", "of": {"calculation": "a hybrid functional", "settings": {"hybrid": "HSE06"}}, "method": {"name": "a hybrid functional, for the crystal as relaxed in r²SCAN", "program": "dft"}, "notes": ["The remaining notes are on the crystal's structure and ground state.", "Without a U, r²SCAN can turn an insulating oxide or halide with moments into a metal.", "r²SCAN can give a metal moments that are too large, or that the real one lacks, and can choose the wrong order."], "caution": "The crystal's structure or ground state is in some doubt; see the notes after the results.", "structure": {"cell": {"a": 8.752, "c": 4.908}, "sites": [["In", "1a", 0, 0, 0], ["In", "2d", "1/3", "2/3", 0.4813], ["Ru", "6g", 0.3581, 0, 0], ["O", "6i", 0.127, 0.873, 0.8086], ["O", "6i", 0.2228, 0.7772, 0.2052], ["O", "6i", 0.4492, 0.5508, 0.7385]], "relaxed_in": "r²SCAN", "starting_structure": "a calculated one from the Alexandria database"}, "ground_state": {"method": "r²SCAN", "program": "dft", "energy_above_hull_meV_per_atom": 78, "magnetic_order": "antiferromagnetic"}, "notes_on_the_results": {"notes": ["The electrons settled in different states in two runs of HSE06.", "The remaining notes are on the crystal's structure and ground state.", "The ground state leaves out spin–orbit coupling, which is strong on Ru, and can change or remove the moments, and with them the order and any gap."]}, "run_times": {"this_calculation": ["HSE06 single point with band energies, 2 runs (54 atoms, 9 k-points, bands at 4 k-points, spin-polarised): 13 to 15 min each on 32 vCPUs (AMD EPYC).", "PBEsol+U single point, 4 runs (54 atoms, 9 k-points, spin-polarised): 15 to 29 s each on 4 vCPUs, summing to 91 s.", "PBEsol+U search for the lowest filling of the orbitals (54 atoms, 9 k-points, spin-polarised, light settings): 3.6 min on 16 vCPUs (AMD EPYC).", "HSE06 single point with band energies (54 atoms, 9 k-points, bands at 3 k-points, spin-polarised): 71 s on 32 vCPUs (AMD EPYC).", "Together these used 17 vCPU-hours."]}}